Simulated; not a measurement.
{"formula": "Ni3CoTe8", "space_group": "C2/m", "property": "electric field gradients and quadrupole couplings", "method": {"name": "r²SCAN+rVV10", "program": "our DFT code", "known_error": "In our tests on 74 crystals, 83 quadrupole couplings of various elements lay typically 10% from the measured ones, and within 25% four times in five, though small ones can be far off."}, "notes": ["The gradients are for atoms at rest. Vzz is the tensor's principal value of largest size. A coupling is the size of eQVzz/h, for the isotope's tabulated quadrupole moment Q (Stone, IAEA, INDC(NDS)-0833, 2021). A site's number counts its element's sites in the structure's order.", "Spin–orbit coupling is left out, which can move the gradients at and beside Te. In our tests it moved some heavy elements' by next to nothing, and Bi's in Bi₂Se₃ by over half."], "caution": "Some of these results are doubtful; see the notes after them.", "values": {"sites": {"Ni1": {"Vzz_1e21_V_per_m2": 1.17, "asymmetry": 0.3, "isotope": "61Ni", "quadrupole_coupling_size_MHz": 4.6, "highest_NQR_line_MHz": 2.33}, "Ni2": {"Vzz_1e21_V_per_m2": 0.9, "asymmetry": 0.22, "isotope": "61Ni", "quadrupole_coupling_size_MHz": 3.54, "highest_NQR_line_MHz": 1.78}, "Co": {"Vzz_1e21_V_per_m2": 2.09, "asymmetry": 0.12, "Vzz_axis": "at 65° to its shortest bond (to Te)", "isotope": "59Co", "quadrupole_coupling_size_MHz": 21.2, "highest_NQR_line_MHz": 4.53}, "Te1": {"Vzz_1e21_V_per_m2": 8.75, "asymmetry": 0.2}, "Te2": {"Vzz_1e21_V_per_m2": 12.7, "asymmetry": 0.8}, "Te3": {"Vzz_1e21_V_per_m2": 13.5, "asymmetry": 0.89}}}, "structure": {"cell": {"a": 10.674, "b": 7.676, "c": 8.502, "beta": 128.54}, "sites": [["Ni", "2a", 0, 0, 0], ["Ni", "4f", 0.25, 0.25, 0.5], ["Co", "2b", 0, 0.5, 0], ["Te", "4i", 0.0476, 0, 0.3341], ["Te", "4i", 0.4539, 0, 0.6692], ["Te", "8j", 0.2031, 0.2533, 0.1622]], "relaxed_in": "r²SCAN+rVV10", "starting_structure": "a guess, made by putting other elements into a known structure and scaling its cell"}, "ground_state": {"method": "r²SCAN+rVV10", "program": "our DFT code", "energy_above_hull_meV_per_atom": 0, "magnetic_order": "none"}, "notes_on_the_results": {"notes": ["By Löwdin's projections, Co's d orbitals hold 8.00 electrons, and dxy + dx²−y² − (dxz + dyz)/2 − dz² is +0.01, with z along the axis of Vzz. These counts move charge from anions to cations, so they compare only between sites with like neighbours, and to about 0.03 electron. A positive imbalance makes Vzz more positive, but uneven p orbitals, which aren't counted, often outweigh it.", "The gradient at Ni1 and Ni2 is less sure than the known error says. In our repeats of gradients over 0.3 × 10²¹ V/m² that passed our other checks, our DFT code's and VASP's sizes differed by over a quarter at 17 of 48 sites of Ni and 12 of 44 of Ir, against 4% of all others.", "At Ni1, Ni2, Te1, Te2 and Te3, a coarser mesh of k-points may change the gradient by up to a quarter, or by 0.04 × 10²¹ V/m² where it is small.", "Where the asymmetry is near 1, Vzz's sign and axis say little."]}, "run_times": {"this_property": ["Our DFT code, r²SCAN+rVV10 single point with electric field gradients, 2 runs (12 atoms): 25 s (336 k-points) and 48 s (720 k-points) on 16 vCPUs (Intel Xeon).", "Our DFT code, r²SCAN+rVV10 single point (12 atoms, 336 k-points): 30 s on 16 vCPUs (Intel Xeon).", "Together these used 27 vCPU-minutes."]}}